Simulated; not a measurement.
{"series": "Wet etching by HF, with 3 further water molecules: Si(OH)₃ bound to a bridging C", "what_changes": "the group that leaves", "about": "These values are gathered from the members' own records, and the series may have further members that aren't given here. A pair of members is compared in the methods that have both. The methods disagree on it if two put it in opposite orders, each by more than any stated margin, and it's otherwise too close to tell if one is within that margin. Signs are counted likewise. A percentage is null where the mean size is within the margin. Agreement between methods doesn't show that they're right.", "quantities": [{"quantity": "the free-energy barrier at 25 °C, in kJ/mol, as the largest rise from the separate reactants, their complex or an intermediate", "methods_and_checks": ["Each cluster is a free molecule, whose name gives the bond that breaks after a dash, or as atoms 1 and 2 of its SMILES, and one step's rate isn't a film's etch rate. The functionals' values are def2-TZVPD single points by PySCF 2.15.1, in SMD water unless another continuum is named, on B3LYP-D4's structures, which a learned potential proposed, and with B3LYP-D4's vibrations. Any CCSD(T) is Psi4 1.11's DLPNO, with MP2's correction to the basis limit and ωB97M-V's solvation. The separate reactants are the cluster alone, and the etchant with its waters, each at 1 mol/L but for water, which is pure. Every method's barrier is along the path whose top is the lowest found by ωB97M-V, though it may start from a minimum beside that path, and every method's highest free energy is on that same path, which needn't be the lowest by the other methods. These calculations missed their check against measurements. ωB97M-V's barriers are 13 kJ/mol (17%) off on average for molecules in water, and order 49 of 53 clearly different pairs rightly, but its differences are about as far off as the measured ones are large. Against films' etch rates it's 27 kJ/mol (30%) off for Si, Ge and their compounds, and 44 (54%) too low for metals' oxides. It orders only 24 of 35 clear pairs of films rightly, and wrongly makes nitride faster than silica in dilute HF, and Ge slower than Si in H₂O₂."], "members": [{"member": "Si(OH)₃–CH₃", "note": "Associative.", "ωB97M-V": 161.0, "PBE0-D3(BJ)": 159.4, "r²SCAN-D4": 145.7, "LC-ωPBE-D3(BJ)": 165.0, "CCSD(T)": 170.2, "ωB97M-V in C-PCM": 165.1}, {"member": "Si(OH)₃–CH₂CH₂SiH₃", "note": "Associative.", "ωB97M-V": 163.0, "PBE0-D3(BJ)": 162.9, "r²SCAN-D4": 148.7, "LC-ωPBE-D3(BJ)": 166.9, "ωB97M-V in C-PCM": 168.2}, {"member": "Si(OH)₃–CH₂SiH₃", "note": "Dissociative.", "ωB97M-V": 156.4, "PBE0-D3(BJ)": 148.8, "r²SCAN-D4": 137.4, "LC-ωPBE-D3(BJ)": 157.5, "CCSD(T)": 166.7, "ωB97M-V in C-PCM": 162.3}, {"member": "Si(OH)₃–CH₂Si(OH)₃", "note": "Associative.", "ωB97M-V": 147.8, "PBE0-D3(BJ)": 141.7, "r²SCAN-D4": 134.1, "LC-ωPBE-D3(BJ)": 160.5, "ωB97M-V in C-PCM": 149.6}, {"member": "Si(OH)₃–CH(SiH₃)₂", "note": "Associative.", "ωB97M-V": 134.8, "PBE0-D3(BJ)": 129.2, "r²SCAN-D4": 121.8, "LC-ωPBE-D3(BJ)": 147.7, "ωB97M-V in C-PCM": 145.3}, {"member": "Si(OH)₃–C(SiH₃)₃", "note": "Associative. Its record lists a doubt.", "ωB97M-V": 108.6, "PBE0-D3(BJ)": 101.8, "r²SCAN-D4": 91.5, "LC-ωPBE-D3(BJ)": 122.1, "ωB97M-V in C-PCM": 123.0}], "agreement": {"margin": 4.0, "all methods": {"on_each_member's_sign": {"agree": 6, "disagree": 0}, "on_each_pair's_order": {"agree": 12, "disagree": 0, "too_close_to_tell": 3}}, "PBE0-D3(BJ) against ωB97M-V": {"on_each_member's_sign": {"agree": 6, "disagree": 0}, "on_each_pair's_order": {"agree": 14, "disagree": 0, "too_close_to_tell": 1}, "mean_difference": -4.63, "mean_absolute_difference_as_percent_of_the_mean_size": 3.2, "mean_absolute_difference_in_changes_between_members_as_percent_of_their_mean_size": 14.9}, "r²SCAN-D4 against ωB97M-V": {"on_each_member's_sign": {"agree": 6, "disagree": 0}, "on_each_pair's_order": {"agree": 13, "disagree": 0, "too_close_to_tell": 2}, "mean_difference": -15.4, "mean_absolute_difference_as_percent_of_the_mean_size": 10.6, "mean_absolute_difference_in_changes_between_members_as_percent_of_their_mean_size": 11.5}, "LC-ωPBE-D3(BJ) against ωB97M-V": {"on_each_member's_sign": {"agree": 6, "disagree": 0}, "on_each_pair's_order": {"agree": 13, "disagree": 0, "too_close_to_tell": 2}, "mean_difference": 8.02, "mean_absolute_difference_as_percent_of_the_mean_size": 5.5, "mean_absolute_difference_in_changes_between_members_as_percent_of_their_mean_size": 27.2}, "ωB97M-V in C-PCM against ωB97M-V": {"on_each_member's_sign": {"agree": 6, "disagree": 0}, "on_each_pair's_order": {"agree": 13, "disagree": 0, "too_close_to_tell": 2}, "mean_difference": 6.98, "mean_absolute_difference_as_percent_of_the_mean_size": 4.8, "mean_absolute_difference_in_changes_between_members_as_percent_of_their_mean_size": 23.1}, "CCSD(T) against ωB97M-V": {"on_each_member's_sign": {"agree": 2, "disagree": 0}, "on_each_pair's_order": {"agree": 0, "disagree": 0, "too_close_to_tell": 1}, "mean_difference": 9.75, "mean_absolute_difference_as_percent_of_the_mean_size": 6.1, "mean_absolute_difference_in_changes_between_members_as_percent_of_their_mean_size": 23.9}}}, {"quantity": "the path's highest free energy above the separate reactants at 25 °C, in kJ/mol", "methods_and_checks": ["Each cluster is a free molecule, whose name gives the bond that breaks after a dash, or as atoms 1 and 2 of its SMILES, and one step's rate isn't a film's etch rate. The functionals' values are def2-TZVPD single points by PySCF 2.15.1, in SMD water unless another continuum is named, on B3LYP-D4's structures, which a learned potential proposed, and with B3LYP-D4's vibrations. Any CCSD(T) is Psi4 1.11's DLPNO, with MP2's correction to the basis limit and ωB97M-V's solvation. The separate reactants are the cluster alone, and the etchant with its waters, each at 1 mol/L but for water, which is pure. Every method's barrier is along the path whose top is the lowest found by ωB97M-V, though it may start from a minimum beside that path, and every method's highest free energy is on that same path, which needn't be the lowest by the other methods. These calculations missed their check against measurements. ωB97M-V's barriers are 13 kJ/mol (17%) off on average for molecules in water, and order 49 of 53 clearly different pairs rightly, but its differences are about as far off as the measured ones are large. Against films' etch rates it's 27 kJ/mol (30%) off for Si, Ge and their compounds, and 44 (54%) too low for metals' oxides. It orders only 24 of 35 clear pairs of films rightly, and wrongly makes nitride faster than silica in dilute HF, and Ge slower than Si in H₂O₂."], "members": [{"member": "Si(OH)₃–CH₃", "ωB97M-V": 161.0, "PBE0-D3(BJ)": 159.4, "r²SCAN-D4": 145.7, "LC-ωPBE-D3(BJ)": 165.0, "CCSD(T)": 170.2, "ωB97M-V in C-PCM": 165.1}, {"member": "Si(OH)₃–CH₂CH₂SiH₃", "ωB97M-V": 163.0, "PBE0-D3(BJ)": 162.9, "r²SCAN-D4": 148.7, "LC-ωPBE-D3(BJ)": 166.9, "ωB97M-V in C-PCM": 168.2}, {"member": "Si(OH)₃–CH₂SiH₃", "ωB97M-V": 156.4, "PBE0-D3(BJ)": 148.8, "r²SCAN-D4": 137.4, "LC-ωPBE-D3(BJ)": 157.5, "CCSD(T)": 166.7, "ωB97M-V in C-PCM": 162.3}, {"member": "Si(OH)₃–CH₂Si(OH)₃", "ωB97M-V": 147.8, "PBE0-D3(BJ)": 141.7, "r²SCAN-D4": 134.1, "LC-ωPBE-D3(BJ)": 160.5, "ωB97M-V in C-PCM": 149.6}, {"member": "Si(OH)₃–CH(SiH₃)₂", "ωB97M-V": 134.8, "PBE0-D3(BJ)": 129.2, "r²SCAN-D4": 121.8, "LC-ωPBE-D3(BJ)": 147.7, "ωB97M-V in C-PCM": 145.3}, {"member": "Si(OH)₃–C(SiH₃)₃", "ωB97M-V": 108.6, "PBE0-D3(BJ)": 101.8, "r²SCAN-D4": 91.5, "LC-ωPBE-D3(BJ)": 122.1, "ωB97M-V in C-PCM": 123.0}], "agreement": {"margin": 4.0, "all methods": {"on_each_member's_sign": {"agree": 6, "disagree": 0}, "on_each_pair's_order": {"agree": 12, "disagree": 0, "too_close_to_tell": 3}}, "PBE0-D3(BJ) against ωB97M-V": {"on_each_member's_sign": {"agree": 6, "disagree": 0}, "on_each_pair's_order": {"agree": 14, "disagree": 0, "too_close_to_tell": 1}, "mean_difference": -4.63, "mean_absolute_difference_as_percent_of_the_mean_size": 3.2, "mean_absolute_difference_in_changes_between_members_as_percent_of_their_mean_size": 14.9}, "r²SCAN-D4 against ωB97M-V": {"on_each_member's_sign": {"agree": 6, "disagree": 0}, "on_each_pair's_order": {"agree": 13, "disagree": 0, "too_close_to_tell": 2}, "mean_difference": -15.4, "mean_absolute_difference_as_percent_of_the_mean_size": 10.6, "mean_absolute_difference_in_changes_between_members_as_percent_of_their_mean_size": 11.5}, "LC-ωPBE-D3(BJ) against ωB97M-V": {"on_each_member's_sign": {"agree": 6, "disagree": 0}, "on_each_pair's_order": {"agree": 13, "disagree": 0, "too_close_to_tell": 2}, "mean_difference": 8.02, "mean_absolute_difference_as_percent_of_the_mean_size": 5.5, "mean_absolute_difference_in_changes_between_members_as_percent_of_their_mean_size": 27.2}, "ωB97M-V in C-PCM against ωB97M-V": {"on_each_member's_sign": {"agree": 6, "disagree": 0}, "on_each_pair's_order": {"agree": 13, "disagree": 0, "too_close_to_tell": 2}, "mean_difference": 6.98, "mean_absolute_difference_as_percent_of_the_mean_size": 4.8, "mean_absolute_difference_in_changes_between_members_as_percent_of_their_mean_size": 23.1}, "CCSD(T) against ωB97M-V": {"on_each_member's_sign": {"agree": 2, "disagree": 0}, "on_each_pair's_order": {"agree": 0, "disagree": 0, "too_close_to_tell": 1}, "mean_difference": 9.75, "mean_absolute_difference_as_percent_of_the_mean_size": 6.1, "mean_absolute_difference_in_changes_between_members_as_percent_of_their_mean_size": 23.9}}}, {"quantity": "the free energy of the whole reaction with the neutral reagent, between separate molecules with no explicit water at 25 °C, in kJ/mol", "methods_and_checks": ["Each cluster is a free molecule, whose name gives the bond that breaks after a dash, or as atoms 1 and 2 of its SMILES, and one step's rate isn't a film's etch rate. The functionals' values are def2-TZVPD single points by PySCF 2.15.1, in SMD water unless another continuum is named, on B3LYP-D4's structures, which a learned potential proposed, and with B3LYP-D4's vibrations. Any CCSD(T) is Psi4 1.11's DLPNO, with MP2's correction to the basis limit and ωB97M-V's solvation. The separate reactants are the cluster alone, and the etchant with its waters, each at 1 mol/L but for water, which is pure.", "Against eight measured equilibria, ωB97M-V's net reactions are 28 kJ/mol (109%) too favourable for the four in which HF replaces a borate's OH, and 6 (47%) off on average for the rest.", "Against the NBS tables (Wagman et al., J. Phys. Chem. Ref. Data 11, Suppl. 2, 1982), ωB97M-V in SMD hydrates a lone HF 14 kJ/mol (43%) too weakly, and a water 4 kJ/mol (16%) too strongly, which by itself makes the side with HF too high."], "members": [{"member": "Si(OH)₃–CH₃", "ωB97M-V": -133.4, "PBE0-D3(BJ)": -126.5, "r²SCAN-D4": -139.9, "LC-ωPBE-D3(BJ)": -127.5, "CCSD(T)": -135.2, "ωB97M-V in C-PCM": -139.3}, {"member": "Si(OH)₃–CH₂CH₂SiH₃", "ωB97M-V": -142.5, "PBE0-D3(BJ)": -135.5, "r²SCAN-D4": -149.1, "LC-ωPBE-D3(BJ)": -135.8, "CCSD(T)": -144.1, "ωB97M-V in C-PCM": -146.5}, {"member": "Si(OH)₃–CH₂SiH₃", "ωB97M-V": -129.9, "PBE0-D3(BJ)": -123.0, "r²SCAN-D4": -136.6, "LC-ωPBE-D3(BJ)": -122.5, "CCSD(T)": -131.2, "ωB97M-V in C-PCM": -133.5}, {"member": "Si(OH)₃–CH₂Si(OH)₃", "ωB97M-V": -126.7, "PBE0-D3(BJ)": -119.6, "r²SCAN-D4": -132.6, "LC-ωPBE-D3(BJ)": -119.7, "CCSD(T)": -129.5, "ωB97M-V in C-PCM": -127.6}, {"member": "Si(OH)₃–CH(SiH₃)₂", "ωB97M-V": -125.9, "PBE0-D3(BJ)": -119.3, "r²SCAN-D4": -133.1, "LC-ωPBE-D3(BJ)": -116.8, "CCSD(T)": -127.6, "ωB97M-V in C-PCM": -127.1}, {"member": "Si(OH)₃–C(SiH₃)₃", "ωB97M-V": -120.9, "PBE0-D3(BJ)": -114.3, "r²SCAN-D4": -128.4, "LC-ωPBE-D3(BJ)": -109.3, "CCSD(T)": -124.5, "ωB97M-V in C-PCM": -121.2}], "agreement": {"margin": 4.0, "all methods": {"on_each_member's_sign": {"agree": 6, "disagree": 0}, "on_each_pair's_order": {"agree": 10, "disagree": 0, "too_close_to_tell": 5}}, "PBE0-D3(BJ) against ωB97M-V": {"on_each_member's_sign": {"agree": 6, "disagree": 0}, "on_each_pair's_order": {"agree": 11, "disagree": 0, "too_close_to_tell": 4}, "mean_difference": 6.85, "mean_absolute_difference_as_percent_of_the_mean_size": 5.3, "mean_absolute_difference_in_changes_between_members_as_percent_of_their_mean_size": 2.8}, "r²SCAN-D4 against ωB97M-V": {"on_each_member's_sign": {"agree": 6, "disagree": 0}, "on_each_pair's_order": {"agree": 11, "disagree": 0, "too_close_to_tell": 4}, "mean_difference": -6.73, "mean_absolute_difference_as_percent_of_the_mean_size": 5.2, "mean_absolute_difference_in_changes_between_members_as_percent_of_their_mean_size": 7.6}, "LC-ωPBE-D3(BJ) against ωB97M-V": {"on_each_member's_sign": {"agree": 6, "disagree": 0}, "on_each_pair's_order": {"agree": 11, "disagree": 0, "too_close_to_tell": 4}, "mean_difference": 7.95, "mean_absolute_difference_as_percent_of_the_mean_size": 6.1, "mean_absolute_difference_in_changes_between_members_as_percent_of_their_mean_size": 27.0}, "CCSD(T) against ωB97M-V": {"on_each_member's_sign": {"agree": 6, "disagree": 0}, "on_each_pair's_order": {"agree": 10, "disagree": 0, "too_close_to_tell": 5}, "mean_difference": -2.13, "mean_absolute_difference_as_percent_of_the_mean_size": 1.6, "mean_absolute_difference_in_changes_between_members_as_percent_of_their_mean_size": 11.4}, "ωB97M-V in C-PCM against ωB97M-V": {"on_each_member's_sign": {"agree": 6, "disagree": 0}, "on_each_pair's_order": {"agree": 11, "disagree": 0, "too_close_to_tell": 4}, "mean_difference": -2.65, "mean_absolute_difference_as_percent_of_the_mean_size": 2.0, "mean_absolute_difference_in_changes_between_members_as_percent_of_their_mean_size": 29.7}}}]}